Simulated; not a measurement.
{"formula": "CaMoO4", "space_group": "I4_1/a", "property": "shifts of the vibrations at Γ with pressure", "method": {"name": "harmonic modes at Γ, from force constants by perturbation theory in r²SCAN, in cells with 2% less and more volume, with the shape and atoms relaxed", "program": "The DFT code, with our own scripts for the modes and their slopes", "known_error": "In our tests on 14 insulators without moments, half of 62 measured slopes, all under 10 cm⁻¹ per GPa, were met within 0.4, and nine in ten within 1.1."}, "notes": ["A Grüneisen parameter is −d ln ν/d ln V, and a slope is that times the frequency over the bulk modulus, both at zero pressure and 0 K.", "In our tests, two codes' Grüneisen parameters differed by up to 0.15 for lines above 170 cm⁻¹, and mostly by up to 0.4 for those from 90 to 150, and none under 90 was compared. For a line near 90 cm⁻¹ that pressure softens fast, they were −5.9 and −4.4.", "Polar modes are taken at their transverse frequencies.", "The remaining notes are on the crystal's structure and ground state.", "In a wide-gap oxide of Ti, V, Nb, Ta, Mo or W, the gap in r²SCAN is typically 0 to 15% below the measured edge of absorption, by our tests."], "caution": "The crystal's structure or ground state is in some doubt; see the notes after the results.", "structure": {"origin_choice": 2, "cell": {"a": 5.226, "c": 11.383}, "sites": [["Ca", "4a", 0, 0.25, 0.125], ["Mo", "4b", 0, 0.25, 0.625], ["O", "16f", 0.1506, 0.0075, 0.7097]], "relaxed_in": "r²SCAN", "starting_structure": "a measured one from the Crystallography Open Database"}, "values": {"highest_mode_slope_cm-1_per_GPa": 2.9, "highest_mode_gruneisen_parameter": 0.27, "least_gruneisen_parameter_of_modes_from_50_cm-1": -0.01, "modes": [{"frequency_cm-1": 113, "symmetry": "Bg", "allowed_in": "Raman", "gruneisen_parameter": 0.0, "slope_cm-1_per_GPa": 0.0, "kinetic_energy_and_motion": "Mo 73%, O 24%; shifts MoO₄ groups"}, {"frequency_cm-1": 212, "symmetry": "Ag", "allowed_in": "Raman", "gruneisen_parameter": 1.62, "slope_cm-1_per_GPa": 4.1, "kinetic_energy_and_motion": "O 100%; turns MoO₄ groups"}, {"frequency_cm-1": 249, "symmetry": "Au", "allowed_in": "infrared", "gruneisen_parameter": -0.01, "slope_cm-1_per_GPa": 0.0, "kinetic_energy_and_motion": "O 82%; bends MoO₄ groups"}, {"frequency_cm-1": 322, "symmetry": "Ag", "allowed_in": "Raman", "gruneisen_parameter": 0.67, "slope_cm-1_per_GPa": 2.6, "kinetic_energy_and_motion": "O 100%; bends MoO₄ groups"}, {"frequency_cm-1": 397, "symmetry": "Bg", "allowed_in": "Raman", "gruneisen_parameter": 0.74, "slope_cm-1_per_GPa": 3.5, "kinetic_energy_and_motion": "O 96%; bends MoO₄ groups"}, {"frequency_cm-1": 405, "symmetry": "Eg", "allowed_in": "Raman", "gruneisen_parameter": 0.84, "slope_cm-1_per_GPa": 4.1, "kinetic_energy_and_motion": "O 94%; bends MoO₄ groups"}, {"frequency_cm-1": 798, "symmetry": "Eg", "allowed_in": "Raman", "gruneisen_parameter": 0.36, "slope_cm-1_per_GPa": 3.4, "kinetic_energy_and_motion": "O 80%, Mo 20%; stretches Mo–O antisymmetrically"}, {"frequency_cm-1": 849, "symmetry": "Bg", "allowed_in": "Raman", "gruneisen_parameter": 0.26, "slope_cm-1_per_GPa": 2.6, "kinetic_energy_and_motion": "O 78%, Mo 21%; stretches Mo–O antisymmetrically"}, {"frequency_cm-1": 893, "symmetry": "Ag", "allowed_in": "Raman", "gruneisen_parameter": 0.23, "slope_cm-1_per_GPa": 2.4, "kinetic_energy_and_motion": "O 100%; stretches Mo–O symmetrically"}, {"frequency_cm-1": 895, "symmetry": "Bu", "allowed_in": "neither Raman nor infrared", "gruneisen_parameter": 0.27, "slope_cm-1_per_GPa": 2.9, "kinetic_energy_and_motion": "O 100%; stretches Mo–O symmetrically"}], "other_modes_as_cm-1_and_gruneisen_parameter": [[147, 1.4], [151, 0.0], [192, 2.23], [192, 2.41], [204, 2.92], [217, 2.75], [266, 0.42], [273, 2.22], [315, 0.9], [329, 1.07], [428, 1.25], [430, 1.0], [777, 0.24], [797, 0.26]], "bulk_modulus_GPa": 84, "percent_change_of_axes_for_1_percent_of_volume": {"a": 0.3, "c": 0.41}}, "measured": ["The measured highest Raman-active phonon that isn't an LO mode is 879 cm⁻¹, by Raman scattering, on a single crystal (Frank et al., Crystals, 2019).", "A measured frequency includes anharmonicity, which a harmonic one leaves out, and a mode that the measurement doesn't see can lie higher.", "Measured: bulk modulus 80 GPa.", "Measured: bulk modulus 81.92 GPa (293 K, adiabatic, Hill average from single-crystal elastic constants).", "Measured: bulk modulus 80.17 GPa (tetragonal, single crystal, 298 K, Hill average of single-crystal constants, adiabatic, ultrasonic pulse)."], "ground_state": {"method": "r²SCAN", "program": "dft", "energy_above_hull_meV_per_atom": 0, "magnetic_order": "none"}, "notes_on_the_results": {"notes": ["This crystal's measured slopes, matched by symmetry and frequency, are from Panchal et al. (arXiv:1709.09825; a straight line up to 13.5 GPa). A measured slope is often that of a straight line over several GPa, which can differ much from the slope at zero pressure, and from one experiment to another.", "A separate calculation of its harmonic spectrum, by frozen waves, found no imaginary mode at its own wavevectors.", "The remaining notes are on the crystal's structure and ground state.", "Learned potentials relaxed some other structures of this formula and put them higher, and DFT didn't calculate them, so one may still be lower."]}, "run_times": {"this_property": ["r²SCAN relaxation in a fixed cell, 5 runs (12 atoms, 245 k-points): from 4 s (2 steps) to 13 s (5 steps) on 16 vCPUs, summing to 38 s.", "r²SCAN DFPT Γ-point phonons with their ground state, 3 runs (12 atoms, 75 k-points): 42 to 93 s each on 16 vCPUs, summing to 3.5 min.", "Together these used 66 vCPU-minutes."]}}